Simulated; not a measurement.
{"formula": "Rb8ZrMo6O24", "space_group": "C2/m", "property": "surface energy and band edges", "of": {"face": "(1 1 0)", "termination": "O, with Rb at 0.69 Å and 2 O at 1.29 Å beneath it as cut"}, "method": {"name": "r²SCAN on a slab, with HSE06 for the band edges that are marked so", "program": "dft", "known_error": "In our tests on ten faces, ionisation energies were on average 0.4 eV off in HSE06 and 0.8 in r²SCAN, and up to 1.1 and 1.7 too low (MgO), and seven faces' affinities 0.3 and 0.4 eV off on average, and up to 0.9 and 1.2; the surface energy is untested."}, "notes": ["The band edges are the crystal's own, and leave out the face's states in the gap.", "The cut isn't flat, but goes round some atoms.", "The cut breaks 26.1 Rb–O (2.90 to 3.38 Å) bonds per nm², for the two new faces together.", "The slab is bare and stoichiometric. A learned potential (PET-OMat) chose its cut and starting positions, from which r²SCAN relaxed it, with its middle held. A reconstruction may have been missed.", "The remaining notes are on the crystal's structure and ground state.", "In a wide-gap oxide of Ti, V, Nb, Ta, Mo or W, the gap in r²SCAN is typically 0 to 15% below the measured edge of absorption, by our tests."], "values": {"surface_energy_J_per_m2": 0.26, "ionisation_energy_eV": 6.9, "electron_affinity_eV": 2.51, "ionisation_energy_hse06_eV": 7.69, "electron_affinity_hse06_eV": 2.22, "gap_at_face_eV": 4.1, "filled_surface_states_above_valence_top_eV": 0.29, "tensile_surface_stress_averaged_over_directions_N_per_m": 0.1, "outer_atoms_move_out_from_slab_middle_A": {"O": -0.12}}, "structure": {"cell": {"a": 9.975, "b": 18.898, "c": 7.962, "beta": 107.74}, "sites": [["Rb", "4g", 0, 0.3379, 0], ["Rb", "4i", 0.21, 0, 0.1547], ["Rb", "8j", 0.1899, 0.3258, 0.6052], ["Zr", "2c", 0, 0, 0.5], ["Mo", "4i", 0.3906, 0, 0.7098], ["Mo", "8j", 0.1005, 0.157, 0.7939], ["O", "4i", 0.219, 0, 0.535], ["O", "4i", 0.352, 0, 0.9086], ["O", "8j", 0.0087, 0.2311, 0.2685], ["O", "8j", 0.0089, 0.4254, 0.3044], ["O", "8j", 0.0075, 0.076, 0.6939], ["O", "8j", 0.1686, 0.1483, 0.0239], ["O", "8j", 0.2402, 0.1709, 0.7103]], "relaxed_in": "r²SCAN", "starting_structure": "a calculated one from the Materials Project", "slab": {"atoms": 117, "thickness_A": 25.5, "surface_cell": {"a": 7.96, "b": 10.68, "gamma": 98.2}}}, "ground_state": {"method": "r²SCAN", "program": "dft", "energy_above_hull_meV_per_atom": 0, "magnetic_order": "none"}, "run_times": {"this_property": ["The learned potential PET-OMat, first guess at the structure, which DFT may not use (39 atoms): 18 s on 4 vCPUs (AMD EPYC).", "The learned potential PET-OMat, screening and relaxations of candidate slabs, 4 runs: from 2.8 min (at most 128 atoms, 1 face) to 15 min (at most 128 atoms, 12 faces) on 16 vCPUs, summing to 30 min.", "r²SCAN relaxation in a fixed cell, 6 runs (cell with vacuum): from 29 s (78 atoms, 6 k-points, 8 steps) to 1.8 min (117 atoms, 4 k-points, 6 steps) on 16 vCPUs, summing to 6.5 min.", "r²SCAN single point, 11 runs: from 7 s (39 atoms, 3×3×3 k-mesh) to 70 s (117 atoms, 4 k-points, cell with vacuum) on 16 vCPUs, summing to 5.6 min.", "r²SCAN single point (39 atoms, 16 k-points): 45 s on 4 vCPUs (Intel Xeon).", "r²SCAN single point with band energies, 3 runs (117 atoms, cell with vacuum): from 68 s (9 k-points, bands at 17 k-points) to 81 s (4 k-points, bands at 14 k-points) on 16 vCPUs (AMD EPYC), summing to 3.8 min.", "r²SCAN single point with band energies, 2 runs (39 atoms, 12 k-points, bands at 1 k-point): 42 to 43 s each on 4 vCPUs (Intel Xeon).", "HSE06 single point with band energies (39 atoms, 12 k-points, bands at 2 k-points): 48 s on 32 vCPUs (Intel Xeon).", "HSE06 single point, 3 runs (78 atoms, 4 k-points, cell with vacuum): 94 s to 2.1 min each on 16 vCPUs (AMD EPYC), summing to 5.6 min.", "Together these used 14 vCPU-hours.", "These runs were for 3 cuts of its faces together."]}}